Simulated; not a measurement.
{"formula": "TlSbP2S6", "space_group": "P2_1", "property": "large polarons", "method": {"name": "r²SCAN+rVV10, by Fröhlich's model and Feynman's solution of it, from the band masses, the Born charges and the vibrations at Γ, with the response to a field in r²SCAN", "program": "dft", "known_error": "In our tests on six simple semiconductors and halides, the electrons' coupling lay within 20% of the value that follows from measurements in five (listed by Devreese, arXiv:cond-mat/0004497) and was half of it in CuCl (whose measured phonon we took from memory), and holes, edges of d or f bands and compounds of Pb, Bi or Po weren't tested."}, "notes": ["Spin–orbit coupling is left out. Where an edge is made of the levels of Tl or Sb, other than s levels, it can change that carrier's mass severalfold, and the other values change with the mass.", "Masses are in electron masses, at the polar phonons' energy from each band edge, and α is the Fröhlich coupling. The model leaves out short-range forces, which can trap a carrier whatever its α.", "Here k is in the reciprocal vectors of the cell that is given.", "The remaining notes are on the crystal's structure and ground state.", "The gap in r²SCAN+rVV10 is typically 20 to 30% too narrow, by our tests."], "caution": "Some of these results are doubtful; see the notes after them.", "values": {"electron_frohlich_coupling": 2.48, "electron_polaron_binding_meV": 50, "electron_polaron_mass_m_e": 1.6, "hole_frohlich_coupling": null, "hole_polaron_binding_meV": null, "hole_polaron_mass_m_e": null, "mean_longitudinal_polar_phonon_meV": 20}, "structure": {"cell": {"a": 6.592, "b": 7.667, "c": 9.597, "beta": 91.13}, "sites": [["Tl", "2a", 0.1898, 0, 0.006], ["Sb", "2a", 0.3159, 0.7119, 0.4834], ["P", "2a", 0.1939, 0.2917, 0.3259], ["P", "2a", 0.3002, 0.5106, 0.1916], ["S", "2a", 0.0707, 0.7062, 0.7529], ["S", "2a", 0.0897, 0.6964, 0.2291], ["S", "2a", 0.1683, 0.4069, 0.5206], ["S", "2a", 0.3309, 0.4247, 0.0003], ["S", "2a", 0.4123, 0.1014, 0.3245], ["S", "2a", 0.441, 0.0863, 0.6991]], "relaxed_in": "r²SCAN+rVV10", "starting_structure": "a calculated one from the Materials Project"}, "ground_state": {"method": "r²SCAN+rVV10", "program": "dft", "energy_above_hull_meV_per_atom": 0, "magnetic_order": "none"}, "notes_on_the_results": {"notes": ["ε∞ is 6.62 and ε₀ is 17.1, and 1/ε∞ − 1/ε₀, as a mean over directions, is 0.0911. The longitudinal polar modes that screen most lie between 8 and 64 meV. One mean stands for them only roughly.", "Electrons, at a point near k = (0.43, 0, 0.32): the conductivity mass is 0.93, and α uses ⟨√m⟩² = 0.96. Summed over the polar modes, α is 2.48, and with a mean phonon of 20 meV the length √(ħ/2mω) is 14.2 Å. The polaron is bound by 50.5 meV, and its mass is 1.6.", "Holes, at the zone-boundary point k = (0.5, 0, 0): the conductivity mass is 1.4, and α uses ⟨√m⟩² = 1.6. Summed over the polar modes, α is 3.18, and with a mean phonon of 20 meV the length √(ħ/2mω) is 11.1 Å. The polaron is bound by 65.3 meV, and its mass is 3.1. With the band's anisotropy, the coupling is taken to add to the polaron's mass as α = 3.60 would in a round band. By direction and band, the masses run from about 0.77 to 2.8 or more, so one mass stands for them only roughly. None of these numbers for the holes counts as a value, since in r²SCAN+rVV10 another valley at a point near k = (0.23, 0.36, 0.05), or a flat stretch of the band, lies within 0.05 eV of their edge, and the model leaves that out."]}, "run_times": {"this_property": ["r²SCAN+rVV10 finite-difference Γ-point phonons with their ground state (20 atoms, 36 k-points): 5.3 min on 16 vCPUs (AMD EPYC).", "r²SCAN DFPT permittivity and Born charges with their ground state (20 atoms, 36 k-points, further k-points of its own for the field's response): 11 min on 4 vCPUs (AMD EPYC 7R43).", "r²SCAN+rVV10 single point with band energies, 5 runs (20 atoms, 24 k-points): from 7 s (bands at 15 k-points) to 27 s (bands at 105 k-points) on 16 vCPUs, summing to 84 s.", "r²SCAN+rVV10 single point with band energies (20 atoms, 24 k-points, bands at 1 k-point): 18 s on 4 vCPUs (Intel Xeon).", "Together these used 2.5 vCPU-hours."]}}